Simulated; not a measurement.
{"formula": "BaHfF6", "space_group": "Cmme", "property": "Seebeck coefficient against doping and temperature", "of": {"carriers": "electrons"}, "method": {"name": "Boltzmann equation at a constant relaxation time, on r²SCAN's bands with spin–orbit coupling", "program": "The DFT code and BoltzTraP2 26.3.1", "known_error": "In our only tests with gaps over 1 eV in r²SCAN, on three oxides and TiCoSb, whose gaps reach 2.2 eV, it fell short of all 14 measured coefficients, typically by a third."}, "notes": ["BoltzTraP2 interpolated the bands from 89 k-points that symmetry leaves distinct, and misses further points near the edges by about 1 meV.", "Each mass is that of one parabolic band with as many electrons and the same conductivity or Seebeck coefficient.", "The values without an axis are for grains of all orientations side by side.", "While one sign of carrier conducts, the coefficient depends on how the relaxation time changes with energy, and not on its length. The second set of values has scattering in proportion to the density of states, which in doped crystals missed measurements by more, nearly always falling short, and sometimes had the wrong sign.", "Doping only moves the Fermi level in the static crystal's bands, which is crude at 10²¹ per cm³. Phonon drag and polarons are left out, and whether the crystal can be so doped or so heated isn't calculated.", "The remaining notes are on the crystal's structure and ground state.", "The gap of a halide in r²SCAN is typically 25 to 35% too narrow, by our tests.", "With spin–orbit coupling a gap in r²SCAN is usually too narrow, so it needn't be nearer the real one than the gap without."], "caution": "Some of these results are doubtful; see the notes after them.", "values": {"net_doping_per_cm3": [1e+18, 1e+19, 1e+20, 1e+21], "seebeck_coefficient_microvolt_per_K": {"300 K": [-658, -460, -271, -121], "600 K": [-770, -572, -375, -188], "900 K": [-823, -625, -427, -234]}, "seebeck_coefficient_with_scattering_by_density_of_states_microvolt_per_K": {"300 K": [-560, -363, -174, -34], "600 K": [-685, -486, -291, -116], "900 K": [-761, -563, -366, -183]}, "seebeck_coefficient_by_axis_microvolt_per_K": {"a": {"300 K": [-673, -476, -288, -147], "600 K": [-785, -587, -390, -200], "900 K": [-828, -629, -431, -235]}, "b": {"300 K": [-656, -458, -267, -105], "600 K": [-759, -560, -364, -177], "900 K": [-817, -619, -421, -229]}, "c": {"300 K": [-634, -436, -245, -93], "600 K": [-755, -557, -361, -182], "900 K": [-827, -629, -431, -244]}}, "conductivity_over_relaxation_time_1e18_per_ohm_m_s": {"300 K": [0.006, 0.059, 0.56, 4.1], "600 K": [0.0035, 0.035, 0.34, 2.9], "900 K": [0.0026, 0.026, 0.25, 2.3]}, "conductivity_over_relaxation_time_by_axis_1e18_per_ohm_m_s": {"a": {"300 K": [0.0067, 0.067, 0.64, 5.2], "600 K": [0.0045, 0.045, 0.45, 4.1], "900 K": [0.0035, 0.035, 0.35, 3.3]}, "b": {"300 K": [0.0077, 0.076, 0.72, 5.2], "600 K": [0.0041, 0.041, 0.4, 3.4], "900 K": [0.0029, 0.029, 0.29, 2.6]}, "c": {"300 K": [0.0036, 0.035, 0.33, 2.0], "600 K": [0.0017, 0.017, 0.17, 1.4], "900 K": [0.0012, 0.012, 0.12, 1.1]}}, "fermi_level_above_the_conduction_band_bottom_eV": {"300 K": [-0.13, -0.07, -0.01, 0.07], "600 K": [-0.34, -0.23, -0.1, 0.03], "900 K": [-0.58, -0.4, -0.22, -0.03]}, "conductivity_mass_in_electron_masses": {"300 K": [4.7, 4.7, 5.0, 6.8], "600 K": [8.1, 8.2, 8.3, 9.6], "900 K": [11, 11, 11, 12]}, "seebeck_mass_in_electron_masses": {"300 K": [3.6, 3.6, 3.7, 4.6], "600 K": [4.2, 4.3, 4.3, 4.3], "900 K": [4.3, 4.3, 4.3, 4.3]}, "highest_power_factor_over_relaxation_time_1e10_W_per_m_K2_s": {"300 K": 6.2, "600 K": 10, "900 K": 13}, "doping_at_that_power_factor_per_cm3": {"300 K": 7e+20, "600 K": 1e+21, "900 K": 1e+21}, "seebeck_coefficient_at_that_power_factor_microvolt_per_K": {"300 K": -140, "600 K": -188, "900 K": -234}, "gap_of_these_bands_eV": 7.92}, "structure": {"cell": {"a": 7.578, "b": 11.487, "c": 5.459}, "sites": [["Ba", "4g", 0, 0.25, 0.4375], ["Hf", "4a", 0.25, 0, 0], ["F", "8m", 0, 0.0656, 0.1571], ["F", "16o", 0.1922, 0.1259, 0.7525]], "relaxed_in": "r²SCAN", "starting_structure": "a calculated one from the Materials Project"}, "ground_state": {"method": "r²SCAN", "program": "dft", "energy_above_hull_meV_per_atom": 9, "magnetic_order": "none"}, "notes_on_the_results": {"notes": ["The bands have a gap of 7.92 eV, against a gap of 8.05 eV without spin–orbit coupling.", "Within 0.3 eV of their bottom, the conduction bands have minima at the zone-boundary point k = (0, 1, 0) (one valley), at the zone-boundary point k = (0, 0, 0.5) (one valley, 0.09 eV higher), at Γ (one valley, 0.18 eV higher), at the zone-boundary point k = (0, 1, 0) (one valley, 0.21 eV higher) and further off at other points. Here k is in the reciprocal axes of the conventional cell. Valleys with a barrier of under 15 meV between them count as one.", "The highest power factor is sought among the dopings of 10¹⁷ to 10²¹ per cm³ that give the coefficient the carriers' own sign, and leave the Fermi level within 0.5 eV of the gap. At 600 and 900 K it is still rising at one of those limits.", "The remaining notes are on the crystal's structure and ground state.", "The crystal lies 9 meV per atom above another structure of this formula, one built by analogy with a form of BaZrF₆, in space group P2_1/c."]}, "run_times": {"this_property": ["r²SCAN+SOC single point with band energies, 2 runs (16 atoms, 48 k-points): 21 s (bands at 42 k-points) and 40 s (bands at 83 k-points) on 16 vCPUs (AMD EPYC).", "BoltzTraP2, band interpolation and Boltzmann transport (16 atoms, 25 bands, 89 irreducible k-points): 8 s on 4 vCPUs (AMD EPYC).", "BoltzTraP2, band interpolation and search for valleys (16 atoms, 25 bands, 89 irreducible k-points): 3 s on 4 vCPUs (AMD EPYC).", "Together these used 17 vCPU-minutes."]}}